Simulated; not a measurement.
{"formula": "Sr3MgCu3", "space_group": "Cmcm", "property": "optical response and colour of a metal", "method": {"name": "r²SCAN", "program": "dft", "known_error": "In our tests on 21 metals, its reflectance near 633 nm missed the measured one by 4 percentage points in the median, but by 19 to 28 in copper, TiN and AuAl₂, and in an earlier test by 38 in VN."}, "notes": ["The spectrum is that of independent particles, without local fields or spin–orbit coupling. The free electrons' damping isn't calculated, but taken as 0.1 eV. The transitions between bands are smeared by 0.1 eV, and their lifetimes, which would smooth peaks and dips, are left out.", "A reflectance is a flat surface's at normal incidence, and the colour is that of its mirror reflection in daylight. They and ε are means over polarisations. The film is free-standing and has that mean ε, and the sunlight is AM1.5G. The sphere is far smaller than the wavelength, and a value for a range is a mean over photon energy.", "r²SCAN puts the filled d bands of Cu too high, so any transitions from them begin too low, in a true metal by some tenths of an eV.", "The lowest plasmon is taken as the first energy at which ε₁ rises through zero with an ε₂ under 2, or under 5 if that zero is sharp. The strongest peak of energy loss can lie far higher."], "structure": {"cell": {"a": 4.417, "b": 11.558, "c": 14.812}, "sites": [["Sr", "4c", 0, 0.006, 0.25], ["Sr", "8f", 0, 0.2883, 0.1056], ["Mg", "4a", 0, 0, 0], ["Cu", "4c", 0, 0.6909, 0.25], ["Cu", "8f", 0, 0.4172, 0.6003]], "relaxed_in": "r²SCAN", "starting_structure": "a calculated one from the Alexandria database"}, "values": {"unscreened_plasma_energy_of_free_electrons_eV": 2.89, "least_unscreened_plasma_energy_over_polarisations_eV": 2.38, "polarisation_of_plasmon_and_onset": "along a", "lowest_plasmon_eV": 7.46, "interband_onset_eV": null, "reflectance_percent": {"450 nm": 58, "550 nm": 72, "633 nm": 72, "650 nm": 72}, "permittivity_at_633_nm": {"ε1": -12, "ε2": 10}, "interband_ε2": {"0.5 eV": 96, "0.75 eV": 54, "1 eV": 37, "1.25 eV": 23, "1.5 eV": 16, "2 eV": 9.3, "3 eV": 4.2, "5 eV": 2.0}, "plasmonic_quality_−ε1/ε2_at_633_nm": 1.2, "colour_CIELAB": {"L*": 88, "a*": -4, "b*": 10, "C*": 11}, "sunlight_absorbed_by_an_opaque_piece_percent": 29, "daylight_through_a_10_nm_film_percent": 44, "width_of_hyperbolic_range_eV": 0.0, "absorption_of_a_small_sphere_in_water_um2_per_um3": {"400 to 700 nm": 40, "700 to 1350 nm": 4.8}, "mean_interband_ε2_from_800_to_2500_nm": 40}, "ground_state": {"method": "r²SCAN", "program": "dft", "energy_above_hull_meV_per_atom": 66, "magnetic_order": "none"}, "notes_on_the_results": {"notes": ["The free electrons' plasma energy is 2.89 eV (3.2 along a, 2.4 along b and 3.1 along c). The plasmon is given for light polarised along a, where the crystal conducts best. With the transitions between bands, the lowest plasmon lies at 7.46 eV, where that polarisation's ε₁ rises through zero and ε₂, with the free electrons' part, is 1.3. By axis, the lowest plasmons are: 7.46 eV along a, 7.62 eV along b and 7.44 eV along c.", "For light polarised along a, the ε₂ of the transitions between bands is already over 1 at 0.3 eV, the lowest energy that is looked at, so no onset is given. A clear window, in which it stays under 1 just above the plasmon, is looked for only where the plasmon lies under 5 eV.", "At 633 nm, by axis, ε is −12 + 7.4i along a, −9.3 + 13i along b and −14 + 9.4i along c. Depending on the polarisation, it reflects 77% along a, 64% along b and 76% along c, a contrast of 12 points by the unrounded values.", "Between 0.5 and 5 eV, a small sphere of it in water absorbs with its most prominent peak at 4.76 eV, where its cross-section for each volume is 139 μm² per μm³ and ε is −2.4 + 2.9i for the polarisation that absorbs most. The sphere's plasmon needs ε₁ near −3.5 and a small ε₂.", "From 7.44 eV to 7.62 eV, ε₁ is negative for one polarisation and positive for another, and that is the widest of several such stretches. But to count as hyperbolic it has to be larger in size than ε₂ in both, and no such range is 0.05 eV wide. Within that stretch it comes nearest at 7.53 eV, where ε is 0.04 + 1.3i along a, −0.05 + 1.4i along b and 0.03 + 1.3i along c."]}, "run_times": {"this_property": ["r²SCAN single point with independent-particle optics (14 atoms, 160 k-points, 40-point k-mesh for the optics, 233 bands, k·p interpolation between the k-points): 3.3 min on 4 vCPUs (AMD EPYC)."]}}